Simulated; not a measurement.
{"material": "amorphous Al₀.₉Ba₀.₁O₁.₄₅ on monolayer MoSe₂", "family": "amorphous insulators on monolayer channels", "design": {"channel": "MoSe2", "host": "Al", "guest": "Ba", "share": 0.1, "nitrogen": 0}, "what": "one periodic stack of amorphous Al₀.₉Ba₀.₁O₁.₄₅ and monolayer MoSe₂, with two interfaces", "formula": "Al52Ba6Mo12H8O88Se24", "method": "A stack is periodic, with one perfect trigonal prismatic sheet of 12 formula units between the two faces of a film of the insulator. The film was melted and quenched alone by the learned potential PET-MAD, with every mass set to 25 u, and four hydrogens on each face, which extra anions balance (two H₂O in an oxide). Restraints kept it within 21 Å, the anions apart, and each hydrogen on an anion near its face. That potential, with D3's dispersion, laid the sheet on the film and set the stack's height. Then r²SCAN+rVV10 relaxed its atoms for up to about eight steps at Γ, and r²SCAN at one other k-point lined up the sheet and the film's middle by the potentials at their atoms. The insulator's edges are medians over 6 cells of the glass alone, which PET-MAD quenched and r²SCAN relaxed. They are from PBE0 with 1/ε∞ of exact exchange, in one snapshot of PET-MAD's zero-point and 300 K vibrations. The sheet is cut from the 2H crystal, as r²SCAN+rVV10 relaxes that. Its edges are the free sheet's in HSE06, each moved as spin–orbit coupling moves r²SCAN's. The code is our DFT code, but for the crystal, the spin–orbit shifts and the glass's ε∞, which are VASP's.", "check_against_measurements": {"summary": "This method failed its check, against 20 barriers for holes by photoemission on MoS₂ and WS₂ of one or more layers. A change of insulator was 1.31 eV off (root mean square), where 0.5 was allowed and predicting no change gives 1.28. The values were 1.0 eV off, and the worst, one each of TiO₂ and ZnO, 2.5 eV. Three changes of channel on silica were 0.95 eV off, against 0.57. Six conduction edges by internal photoemission were from 0.4 eV too low to 1.4 eV too high. These figures are from before hydrogen was tethered to the anions in the melt. The channel's gap, which the barrier for electrons subtracts, is unchecked, as are the density, the permittivity and the bonds.", "properties": {}}, "caveats": ["The barriers rest on the dipoles of the film's faces, which the potential and the assumed amount of hydrogen set, and the standard errors leave that out. The potential feels no long-range field, and nothing keeps a film unpolarised. So a stack's barriers are for the film's middle, between faces whose own can differ by 2 eV. An insulator that is grown on a sheet may meet it quite differently, and its screening of the sheet's gap isn't included.", "A stack has a gap if r²SCAN gives it over 0.3 eV at its one k-point. The others are averaged in, and the mean is unsound if they are the majority.", "By our own rule, a cell is partly crystallised if its cations' strongest Bragg peak is over half a perfect crystal's. Glassy ones have 0.15 to 0.4 of it, and some lie between.", "The hybrid's gaps of these glasses can miss those of real films by about 2 eV either way. Silica's is 9.9 eV against a measured 8.9 (Afanas'ev and Stesmans, 2000).", "The quick quench leaves defects in some films, such as molecules of water, or silicon with under four anions."], "this_stack": {"electron_barrier_ev": 2.946, "hole_barrier_ev": 2.435, "r2scan_gap_at_one_k_point_ev": 1.968}, "mean_of_all_stacks": {"electron_barrier_ev": 2.26, "hole_barrier_ev": 3.121, "percent_with_a_gap": 100.0}, "partly_crystallised": false, "strongest_bragg_peak_of_the_cations": 0.25, "closest_pair_across_without_hydrogen": {"atoms": "Se–O", "angstrom": 3.33}, "hydrogens_on_no_anion": 0, "oxygens_with_two_or_more_hydrogens": 0, "quench_ps": 14.4, "structure_from_learned_potential": {"lattice_angstrom": [[11.46, 0.0, 0.0], [-5.73, 9.924, 0.0], [0.0, 0.0, 26.402]], "sites_fractional": [["Mo", 0.1762, 0.6865, 0.0525], ["Se", 0.8416, 0.3508, 0.9911], ["Se", 0.8409, 0.3527, 0.1168], ["Mo", 0.3415, 0.02, 0.0535], ["Se", 0.0077, 0.6862, 0.9903], ["Se", 0.01, 0.6884, 0.1138], ["Mo", 0.176, 0.1856, 0.0554], ["Se", 0.8405, 0.8531, 0.9912], ["Se", 0.8419, 0.8513, 0.1171], ["Mo", 0.3416, 0.5189, 0.0542], ["Se", 0.0081, 0.1835, 0.9939], ["Se", 0.0079, 0.1857, 0.118], ["Mo", 0.5084, 0.8532, 0.054], ["Se", 0.1744, 0.5169, 0.9909], ["Se", 0.1747, 0.5212, 0.116], ["Mo", 0.5087, 0.3527, 0.0545], ["Se", 0.1751, 0.021, 0.991], ["Se", 0.1748, 0.018, 0.1171], ["Mo", 0.6755, 0.6857, 0.054], ["Se", 0.3412, 0.3517, 0.9921], ["Se", 0.3425, 0.3535, 0.1174], ["Mo", 0.8402, 0.0177, 0.0553], ["Se", 0.5083, 0.6854, 0.9914], ["Se", 0.5087, 0.6864, 0.1165], ["Mo", 0.6745, 0.1854, 0.0544], ["Se", 0.3432, 0.8539, 0.9905], ["Se", 0.3408, 0.8533, 0.1154], ["Mo", 0.8409, 0.5182, 0.0532], ["Se", 0.5092, 0.1868, 0.9914], ["Se", 0.5072, 0.1854, 0.1169], ["Mo", 0.0083, 0.8548, 0.0533], ["Se", 0.6744, 0.5188, 0.9911], ["Se", 0.6766, 0.5198, 0.1166], ["Mo", 0.0078, 0.3521, 0.0546], ["Se", 0.6758, 0.0194, 0.9917], ["Se", 0.6734, 0.0188, 0.1173], ["O", 0.3703, 0.4948, 0.5109], ["Al", 0.7724, 0.1531, 0.5812], ["O", 0.5769, 0.3086, 0.786], ["O", 0.9504, 0.4507, 0.6171], ["Al", 0.0227, 0.1441, 0.5417], ["Al", 0.9676, 0.5965, 0.4762], ["O", 0.1184, 0.0208, 0.4324], ["O", 0.8493, 0.4738, 0.5191], ["O", 0.6475, 0.4285, 0.406], ["Al", 0.2175, 0.2305, 0.2958], ["Al", 0.3936, 0.4524, 0.3692], ["O", 0.1239, 0.6271, 0.4961], ["Al", 0.4432, 0.1456, 0.7738], ["Ba", 0.1932, 0.5145, 0.5793], ["O", 0.7822, 0.7587, 0.5727], ["Al", 0.6758, 0.1806, 0.294], ["Ba", 0.9101, 0.0755, 0.4315], ["Al", 0.1401, 0.628, 0.2411], ["O", 0.2789, 0.1319, 0.3332], ["O", 0.9023, 0.7883, 0.6617], ["Al", 0.8121, 0.8869, 0.8099], ["Al", 0.1828, 0.7828, 0.3419], ["O", 0.5417, 0.2291, 0.3033], ["O", 0.002, 0.2692, 0.8789], ["Al", 0.1246, 0.9152, 0.4757], ["O", 0.9479, 0.2308, 0.7735], ["O", 0.3326, 0.6326, 0.667], ["O", 0.6757, 0.7275, 0.8224], ["Al", 0.3426, 0.8431, 0.7889], ["Ba", 0.2208, 0.3961, 0.7587], ["Al", 0.5338, 0.3679, 0.2803], ["Al", 0.8667, 0.5266, 0.5888], ["O", 0.7904, 0.1539, 0.6493], ["Al", 0.421, 0.8863, 0.2692], ["O", 0.817, 0.343, 0.2889], ["O", 0.1181, 0.9559, 0.5407], ["O", 0.7375, 0.2043, 0.8195], ["Al", 0.3309, 0.6443, 0.4143], ["O", 0.386, 0.1625, 0.5769], ["Al", 0.4294, 0.0938, 0.3429], ["Al", 0.6174, 0.0157, 0.8071], ["O", 0.0866, 0.9343, 0.7295], ["O", 0.0969, 0.6809, 0.675], ["O", 0.075, 0.164, 0.2569], ["O", 0.6924, 0.8988, 0.3869], ["O", 0.8409, 0.5989, 0.3183], ["O", 0.9764, 0.9257, 0.8227], ["O", 0.2469, 0.7117, 0.3839], ["Al", 0.881, 0.1803, 0.8349], ["O", 0.3759, 0.3473, 0.4236], ["Al", 0.7628, 0.0068, 0.6929], ["Al", 0.793, 0.5578, 0.3845], ["Al", 0.5044, 0.1165, 0.5788], ["Al", 0.2484, 0.6965, 0.7011], ["O", 0.4762, 0.6281, 0.3928], ["Al", 0.9422, 0.8174, 0.5438], ["O", 0.6058, 0.6299, 0.6609], ["O", 0.5203, 0.8241, 0.2951], ["O", 0.2552, 0.3825, 0.3265], ["Al", 0.2186, 0.0689, 0.588], ["O", 0.1618, 0.4859, 0.2402], ["Al", 0.5062, 0.694, 0.6839], ["Al", 0.5033, 0.3048, 0.4292], ["O", 0.33, 0.9267, 0.3148], ["O", 0.692, 0.4942, 0.5763], ["Al", 0.5006, 0.886, 0.572], ["O", 0.4297, 0.1041, 0.7076], ["O", 0.2081, 0.6463, 0.7664], ["Al", 0.2503, 0.0655, 0.7035], ["Al", 0.2777, 0.7721, 0.5024], ["O", 0.0994, 0.6477, 0.3015], ["Al", 0.4396, 0.072, 0.4739], ["O", 0.7844, 0.7145, 0.3867], ["Ba", 0.4301, 0.5903, 0.254], ["Al", 0.131, 0.0242, 0.3674], ["O", 0.382, 0.5454, 0.8389], ["O", 0.1285, 0.1581, 0.5935], ["O", 0.9714, 0.758, 0.4841], ["Al", 0.9277, 0.3206, 0.6564], ["O", 0.8646, 0.8747, 0.2893], ["O", 0.5569, 0.0508, 0.2429], ["O", 0.8748, 0.3751, 0.7119], ["Al", 0.7199, 0.8531, 0.5409], ["O", 0.2787, 0.9159, 0.4723], ["O", 0.9831, 0.7087, 0.5841], ["Al", 0.2668, 0.3762, 0.466], ["O", 0.6705, 0.0748, 0.736], ["Al", 0.6463, 0.9508, 0.333], ["Al", 0.7333, 0.6373, 0.6239], ["O", 0.538, 0.7505, 0.5619], ["Al", 0.0672, 0.6472, 0.7978], ["O", 0.0682, 0.8501, 0.3497], ["Al", 0.6521, 0.7412, 0.4096], ["O", 0.2252, 0.2016, 0.6919], ["Ba", 0.0466, 0.4359, 0.3499], ["O", 0.1887, 0.9646, 0.6421], ["O", 0.5134, 0.4716, 0.3229], ["Al", 0.0936, 0.1892, 0.6558], ["O", 0.902, 0.9694, 0.5228], ["O", 0.0015, 0.534, 0.8465], ["O", 0.9633, 0.5707, 0.2212], ["O", 0.441, 0.1307, 0.4107], ["O", 0.6778, 0.2403, 0.5711], ["O", 0.3231, 0.7808, 0.5655], ["O", 0.8012, 0.9022, 0.7416], ["O", 0.2301, 0.4672, 0.4201], ["Al", 0.932, 0.05, 0.2918], ["O", 0.1236, 0.2404, 0.4912], ["O", 0.9364, 0.226, 0.5604], ["O", 0.1799, 0.8284, 0.8092], ["O", 0.5851, 0.065, 0.3447], ["O", 0.6887, 0.9863, 0.5611], ["O", 0.3039, 0.7589, 0.2295], ["O", 0.3954, 0.7349, 0.4711], ["O", 0.6676, 0.4527, 0.2393], ["O", 0.366, 0.3022, 0.2491], ["O", 0.7916, 0.0806, 0.3], ["O", 0.8059, 0.5436, 0.657], ["O", 0.5374, 0.2607, 0.4904], ["Al", 0.0547, 0.7932, 0.6426], ["O", 0.4963, 0.016, 0.5245], ["Al", 0.4824, 0.6641, 0.5047], ["O", 0.5017, 0.001, 0.6229], ["O", 0.4791, 0.6263, 0.7463], ["O", 0.0836, 0.3339, 0.6649], ["Al", 0.9356, 0.914, 0.7045], ["Ba", 0.6772, 0.5622, 0.7503], ["Al", 0.8195, 0.4893, 0.2668], ["Al", 0.1232, 0.9478, 0.7957], ["Al", 0.9289, 0.5485, 0.6972], ["O", 0.4895, 0.8319, 0.8106], ["Al", 0.5112, 0.6889, 0.8081], ["Al", 0.8075, 0.2459, 0.7567], ["O", 0.594, 0.8774, 0.6774], ["O", 0.9277, 0.5532, 0.413], ["Al", 0.5084, 0.9916, 0.6898], ["O", 0.0281, 0.0911, 0.3502], ["O", 0.6503, 0.7542, 0.478], ["O", 0.9346, 0.0479, 0.6717], ["O", 0.2752, 0.1026, 0.7815], ["Al", 0.673, 0.3696, 0.532], ["O", 0.3653, 0.8606, 0.7209], ["O", 0.4629, 0.0231, 0.8058], ["O", 0.933, 0.6139, 0.7574], ["Al", 0.8904, 0.7727, 0.329], ["O", 0.7626, 0.0035, 0.8332], ["H", 0.3473, 0.2528, 0.2178], ["H", 0.9357, 0.5645, 0.1863], ["H", 0.0994, 0.3922, 0.2334], ["H", 0.5963, 0.0423, 0.2118], ["H", 0.3767, 0.5357, 0.875], ["H", 0.0439, 0.4952, 0.8662], ["H", 0.0075, 0.2324, 0.9109], ["H", 0.6352, 0.3038, 0.8116]]}, "structure_after_r2scan": {"lattice_angstrom": [[11.46, 0.0, 0.0], [-5.73, 9.924, 0.0], [0.0, 0.0, 26.402]], "sites_fractional": [["Mo", 0.1676, 0.7679, 0.0456], ["Se", 0.8335, 0.4337, 0.9825], ["Se", 0.8333, 0.4335, 0.1077], ["Mo", 0.3342, 0.1006, 0.0455], ["Se", 0.0008, 0.7676, 0.9824], ["Se", 0.0008, 0.7677, 0.1086], ["Mo", 0.167, 0.267, 0.0459], ["Se", 0.8337, 0.9334, 0.9826], ["Se", 0.8341, 0.9338, 0.1089], ["Mo", 0.3335, 0.6006, 0.0463], ["Se", 0.0005, 0.267, 0.9828], ["Se", 0.0004, 0.2673, 0.1087], ["Mo", 0.5, 0.9333, 0.0461], ["Se", 0.1681, 0.6012, 0.9826], ["Se", 0.1663, 0.6012, 0.1085], ["Mo", 0.5015, 0.4341, 0.046], ["Se", 0.167, 0.1006, 0.9827], ["Se", 0.1676, 0.1003, 0.1088], ["Mo", 0.6675, 0.7668, 0.0459], ["Se", 0.334, 0.4342, 0.9832], ["Se", 0.3344, 0.4337, 0.1091], ["Mo", 0.8339, 0.1001, 0.0457], ["Se", 0.5002, 0.7666, 0.9831], ["Se", 0.501, 0.767, 0.1092], ["Mo", 0.6666, 0.2667, 0.0457], ["Se", 0.3345, 0.934, 0.9825], ["Se", 0.3337, 0.9344, 0.109], ["Mo", 0.8339, 0.6012, 0.0455], ["Se", 0.5009, 0.2676, 0.9827], ["Se", 0.5003, 0.2665, 0.1089], ["Mo", 0.0005, 0.9338, 0.0458], ["Se", 0.6672, 0.6005, 0.9826], ["Se", 0.6679, 0.6006, 0.1092], ["Mo", 0.001, 0.4342, 0.0453], ["Se", 0.6666, 0.0998, 0.9829], ["Se", 0.6673, 0.1002, 0.1086], ["O", 0.3718, 0.4769, 0.5117], ["Al", 0.7752, 0.1343, 0.5869], ["O", 0.5836, 0.2815, 0.7869], ["O", 0.952, 0.4275, 0.6197], ["Al", 0.0243, 0.1246, 0.5444], ["Al", 0.9676, 0.5757, 0.479], ["O", 0.1201, 0.0006, 0.4346], ["O", 0.8496, 0.4535, 0.5222], ["O", 0.6472, 0.409, 0.4065], ["Al", 0.2225, 0.2159, 0.2965], ["Al", 0.3944, 0.4344, 0.3701], ["O", 0.1246, 0.6067, 0.498], ["Al", 0.4401, 0.1204, 0.7787], ["Ba", 0.1971, 0.4926, 0.5825], ["O", 0.7831, 0.739, 0.5756], ["Al", 0.6801, 0.1673, 0.2949], ["Ba", 0.9085, 0.0544, 0.4346], ["Al", 0.1462, 0.6211, 0.2382], ["O", 0.2805, 0.118, 0.3354], ["O", 0.9038, 0.7663, 0.6654], ["Al", 0.8102, 0.8574, 0.8141], ["Al", 0.1871, 0.7669, 0.3417], ["O", 0.5449, 0.2153, 0.3049], ["O", 0.0459, 0.2446, 0.8488], ["Al", 0.1257, 0.8951, 0.4782], ["O", 0.9097, 0.1665, 0.7573], ["O", 0.3374, 0.6189, 0.6703], ["O", 0.6729, 0.699, 0.8259], ["Al", 0.3423, 0.8214, 0.7942], ["Ba", 0.2224, 0.3707, 0.7622], ["Al", 0.5377, 0.3534, 0.2808], ["Al", 0.8692, 0.5051, 0.5928], ["O", 0.7929, 0.139, 0.6556], ["Al", 0.423, 0.8768, 0.2677], ["O", 0.821, 0.3295, 0.2883], ["O", 0.1185, 0.9351, 0.5434], ["O", 0.7488, 0.1835, 0.8216], ["Al", 0.3305, 0.6256, 0.4158], ["O", 0.3863, 0.1406, 0.58], ["Al", 0.434, 0.0795, 0.3448], ["Al", 0.6148, 0.992, 0.812], ["O", 0.0871, 0.9149, 0.7344], ["O", 0.0961, 0.6611, 0.6801], ["O", 0.0775, 0.1428, 0.2595], ["O", 0.6919, 0.8804, 0.3869], ["O", 0.8457, 0.5824, 0.3201], ["O", 0.9763, 0.9041, 0.8285], ["O", 0.2477, 0.6931, 0.3842], ["Al", 0.886, 0.1448, 0.8239], ["O", 0.3765, 0.3293, 0.4248], ["Al", 0.7715, 0.9959, 0.7012], ["Al", 0.7939, 0.5395, 0.3863], ["Al", 0.5048, 0.0947, 0.5822], ["Al", 0.2479, 0.6747, 0.7058], ["O", 0.4763, 0.61, 0.3937], ["Al", 0.9422, 0.7968, 0.5465], ["O", 0.6086, 0.6128, 0.6641], ["O", 0.5198, 0.8118, 0.294], ["O", 0.2567, 0.3686, 0.3265], ["Al", 0.2187, 0.0477, 0.5909], ["O", 0.1742, 0.4838, 0.2297], ["Al", 0.5102, 0.6781, 0.6879], ["Al", 0.5046, 0.2869, 0.4317], ["O", 0.3337, 0.9135, 0.3158], ["O", 0.6945, 0.4737, 0.581], ["Al", 0.5014, 0.8653, 0.5748], ["O", 0.4234, 0.0797, 0.7125], ["O", 0.2043, 0.6219, 0.7706], ["Al", 0.2482, 0.044, 0.7071], ["Al", 0.2781, 0.7515, 0.5048], ["O", 0.1086, 0.6327, 0.3001], ["Al", 0.441, 0.0533, 0.4768], ["O", 0.7852, 0.6961, 0.3881], ["Ba", 0.4352, 0.5771, 0.256], ["Al", 0.1328, 0.0072, 0.3696], ["O", 0.3804, 0.5201, 0.8429], ["O", 0.1297, 0.1379, 0.5965], ["O", 0.9722, 0.7377, 0.4867], ["Al", 0.9327, 0.3053, 0.6622], ["O", 0.8663, 0.856, 0.2906], ["O", 0.5626, 0.042, 0.2432], ["O", 0.8786, 0.3619, 0.7173], ["Al", 0.7215, 0.8349, 0.5441], ["O", 0.2805, 0.8969, 0.4754], ["O", 0.9829, 0.6873, 0.5873], ["Al", 0.2666, 0.3578, 0.4673], ["O", 0.6501, 0.0506, 0.7405], ["Al", 0.6466, 0.935, 0.3334], ["Al", 0.7362, 0.6185, 0.6272], ["O", 0.5393, 0.731, 0.5632], ["Al", 0.0689, 0.6285, 0.8041], ["O", 0.0718, 0.8332, 0.3507], ["Al", 0.6526, 0.7239, 0.4105], ["O", 0.2236, 0.1802, 0.6959], ["Ba", 0.0456, 0.4212, 0.3522], ["O", 0.1875, 0.9438, 0.6455], ["O", 0.5136, 0.4548, 0.3233], ["Al", 0.0929, 0.1681, 0.6588], ["O", 0.9033, 0.95, 0.5255], ["O", 0.0293, 0.5345, 0.8593], ["O", 0.9676, 0.5637, 0.2202], ["O", 0.4431, 0.1123, 0.4132], ["O", 0.6783, 0.2195, 0.5753], ["O", 0.3244, 0.76, 0.5677], ["O", 0.8032, 0.8779, 0.7462], ["O", 0.2294, 0.4485, 0.4214], ["Al", 0.9329, 0.0313, 0.2941], ["O", 0.1246, 0.2216, 0.4937], ["O", 0.9375, 0.2043, 0.5646], ["O", 0.1813, 0.8091, 0.8141], ["O", 0.5887, 0.0515, 0.3457], ["O", 0.6903, 0.967, 0.5665], ["O", 0.3055, 0.7593, 0.2257], ["O", 0.3961, 0.7164, 0.4725], ["O", 0.6717, 0.4399, 0.2398], ["O", 0.3692, 0.2861, 0.2497], ["O", 0.7932, 0.0642, 0.3008], ["O", 0.8079, 0.5232, 0.6618], ["O", 0.5398, 0.2429, 0.4931], ["Al", 0.0555, 0.7718, 0.6455], ["O", 0.4995, 0.9977, 0.5271], ["Al", 0.4844, 0.6463, 0.5057], ["O", 0.4992, 0.978, 0.6265], ["O", 0.4785, 0.6033, 0.7497], ["O", 0.0882, 0.3158, 0.6682], ["Al", 0.9361, 0.8921, 0.7079], ["Ba", 0.6706, 0.5361, 0.7514], ["Al", 0.8245, 0.4773, 0.2669], ["Al", 0.124, 0.9288, 0.8007], ["Al", 0.9297, 0.5346, 0.7042], ["O", 0.4878, 0.8078, 0.8154], ["Al", 0.509, 0.6642, 0.8119], ["Al", 0.7882, 0.2198, 0.7557], ["O", 0.6009, 0.8621, 0.6837], ["O", 0.927, 0.5328, 0.4154], ["Al", 0.5052, 0.9662, 0.6934], ["O", 0.0236, 0.0677, 0.3536], ["O", 0.6523, 0.7371, 0.479], ["O", 0.935, 0.024, 0.6739], ["O", 0.275, 0.0847, 0.7881], ["Al", 0.6741, 0.3495, 0.5362], ["O", 0.3639, 0.8383, 0.7262], ["O", 0.4616, 0.0014, 0.8128], ["O", 0.932, 0.5949, 0.7651], ["Al", 0.8933, 0.7558, 0.3309], ["O", 0.7608, 0.9756, 0.8357], ["H", 0.348, 0.2322, 0.2195], ["H", 0.9333, 0.5427, 0.186], ["H", 0.1064, 0.3902, 0.2266], ["H", 0.6041, 0.0351, 0.2124], ["H", 0.373, 0.5105, 0.879], ["H", 0.0491, 0.4632, 0.8648], ["H", 0.0793, 0.2263, 0.8792], ["H", 0.6344, 0.285, 0.8168]]}, "definitions": "The barrier for holes is the channel's valence edge less the insulator's, and that for electrons is the insulator's conduction edge less the channel's. By our own rule, the glass's valence edge passes over one filled level for every 20 anions, which in oxides usually puts it 0.2 to 0.7 eV under the highest, and with nitrogen can put it further. Its conduction edge passes over up to as many empty levels that are spread over fewer than ten atoms.", "run_times": ["r²SCAN and HSE06 on the channel in our DFT code, 2 runs (3 to 12 atoms): 10 to 58 s each on 16 vCPUs (AMD EPYC).", "melt, quench and vibrations of the glass with PET-MAD, 6 runs (120 atoms): 1,122 to 2,583 s each on 4 vCPUs (AMD EPYC, Intel Xeon).", "r²SCAN relaxation of the glass in our DFT code, 6 runs (120 atoms): 113 to 193 s each on 16 vCPUs (AMD EPYC, Intel Xeon).", "levels of the glass in our DFT code, once with HSE06 and twice with dielectric-dependent PBE0, 6 runs (120 atoms): 149 to 321 s each on 16 vCPUs (AMD EPYC, Intel Xeon).", "melt and quench of the film with PET-MAD, 16 runs (154 atoms): 941 to 3,355 s each on 4 vCPUs (AMD EPYC, Intel Xeon).", "relaxation of the sheet on the film with PET-MAD and D3, 16 runs (190 atoms): 416 to 954 s each on 4 vCPUs (AMD EPYC, Intel Xeon).", "r²SCAN+rVV10 relaxation of the stack in our DFT code, 16 runs (190 atoms): 68 to 245 s each on 16 vCPUs (AMD EPYC, Intel Xeon)."]}